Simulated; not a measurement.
{"formula": "HfAgZn", "space_group": "P-6m2", "property": "plasma frequency and Fermi velocity", "method": {"name": "r²SCAN", "program": "The DFT code and BoltzTraP2 26.3.1", "known_error": "In our tests on 28 metals, its plasma frequencies missed the measured ones by 13% in the median and were mostly too high, most of all in the magnets Fe and FeSn, at 1.7 and 2.6 times the measured."}, "notes": ["BoltzTraP2 interpolated the bands from 324 irreducible k-points. The sums over the Fermi surface are at 300 K, without spin–orbit coupling. The plasma frequency is Drude's, unscreened. All electrons are taken to have one mean free path λ, which isn't calculated. Correlations that make electrons heavier are left out."], "structure": {"cell": {"a": 4.553, "c": 2.912}, "sites": [["Hf", "1a", 0, 0, 0], ["Ag", "1d", "1/3", "2/3", 0.5], ["Zn", "1f", "2/3", "1/3", 0.5]], "relaxed_in": "r²SCAN", "starting_structure": "a calculated one from the Alexandria database"}, "values": {"plasma_frequency_eV": 5.15, "rms_fermi_velocity_1e5_m_per_s": 5.75, "resistivity_times_mean_free_path_1e-16_ohm_m2": 11.2, "lowest_plasma_frequency_eV": 3.62, "highest_plasma_frequency_eV": 7.32, "resistivity_times_mean_free_path_along_best_axis_1e-16_ohm_m2": 5.83, "resistivity_times_mean_free_path_along_worst_axis_1e-16_ohm_m2": 20.6}, "ground_state": {"method": "r²SCAN", "program": "dft", "energy_above_hull_meV_per_atom": 91, "magnetic_order": "none"}, "notes_on_the_results": {"notes": ["The plasma frequency is 3.62 eV in the ab plane and 7.32 along c, with a root mean square of 5.15. On their own k-mesh, these sums have 0.54 states per eV and atom at the Fermi level.", "The resistivity times λ is 20.6 × 10⁻¹⁶ Ω m² in the ab plane and 5.83 along c, with a harmonic mean of 11.2."]}, "run_times": {"this_property": ["r²SCAN single point with band energies, 3 runs (3 atoms, 1,134 k-points): from 16 s (bands at 126 k-points) to 22 s (bands at 320 k-points) on 4 vCPUs (Intel Xeon), summing to 58 s.", "BoltzTraP2, band interpolation and Boltzmann transport, 2 runs (3 atoms, 4 bands): 6 s (126 irreducible k-points) and 7 s (324 irreducible k-points) on 4 vCPUs (AMD EPYC).", "Together these used 4.7 vCPU-minutes."]}}